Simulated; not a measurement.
{"subject": "Diffusion of one Mn adatom on Rh(111) under 3% of biaxial compression", "series": ["Adatoms on Rh(111) under 3% of biaxial compression, in which the adatom changes", "Mn adatoms on Rh(111), under strain, in which the biaxial strain changes"], "substrate": "The cell has Rh₆₄ and one adatom, in 10.37 × 10.37 Å at 60°, and is 22.1 Å high. It was cut from the fcc crystal (a = 3.780 Å in PBEsol), with close-packed rows along x, and its lowest 32 atoms are held. The clean slab was relaxed in each semilocal method, also from one random shake, which found nothing lower by over 0.02 eV. No other reconstruction was tried, whatever the real face does.", "method": {"PBEsol": "Plane-wave PAW in the DFT code, with a cutoff of 420 eV (the middle of a smooth one), 3 × 3 k-points centred on Γ, Gaussian smearing of 0.15 eV extrapolated to zero, and a dipole correction. Spin is collinear, with a free moment. Each site and saddle is converged to 0.03 eV/Å on DFT's own forces, and each saddle's DFT curvature along its path is negative or nearly zero, unless a doubt says otherwise. Forces had an SCF tolerance of 1e-6 eV an atom, which is looser than the default. Each energy had the default, and the program's search for lower electronic states. In a magnetic slab that search keeps the order of the slab's moments.", "r²SCAN+rVV10": "Converged in the same way at its own lattice constant (+0.2%), with a cutoff of 510 eV. Its points began at PBEsol's, and it had no search of its own for other sites or paths.", "RPBE": "Converged in the same way at its own lattice constant (+1.9%), with a cutoff of 420 eV. Its points began at PBEsol's, and it had no search of its own for other sites or paths.", "search": "The learned potential PET-OMat-S v1.0.0, corrected to this case's 10 PBEsol points, proposed the structures. From 6 unlike places it found 2 sites and traced 1 path between sites, and 4 exchanges with one surface atom, of which DFT followed the lowest if it came within about 0.6 eV of the hops. Every energy here is DFT's, but which sites a saddle joins, and the stability of each point in other directions, rest on that corrected potential. An exchange that DFT didn't follow can still end far below the adatom's lowest site.", "left_out": "The energies have no zero-point or thermal part, and no spin–orbit coupling. The cell is neutral, and the surface has no defects but those named."}, "known_errors": ["No measurement on a strained, capped, alloyed or partly covered metal was compared. Against 87 measured barriers on flat faces, mostly of metals, r²SCAN+rVV10's median error is 26% (0.08 eV), more often too high than too low, which misses our mark of 20%. Between cases that share an adatom or a substrate and differ by over 0.1 eV, it has the right order in 169 of 186 pairs, with a mean error of 47% of the mean difference. The measurements have errors too, and those of different laboratories sometimes differ severalfold. On the 67 that all three have, the median errors are 25% in r²SCAN+rVV10, 26% in PBEsol and 19% in RPBE.", "Against 26 measured adsorption energies of metal atoms, nearly all on metals, r²SCAN+rVV10's median error is 26% (0.53 eV; always guessing the measured median gives 15%), and it binds too strongly in 21. That misses our mark of 10%.", "A harder search from other starts, begun on another potential, was made for 24 random cases of this sort. It changed none of 31 barriers by over 0.03 eV, and 2 more had a value in only one of the searches. Rearranged structures are only met by chance, and it met one over 0.1 eV below the usual search's lowest in 1 of those cases. In one its lowest site was 1.6 eV (20%) higher.", "In 15 random cases on flat metals, two more layers with a finer k-mesh and more vacuum changed barriers by a mean of 0.01 eV (2% of their mean size) and at most 0.03 eV, and adsorption energies by a mean of 0.04 eV (1% or less of their mean size) and at most 0.14 eV. In 1 case the larger cell gave no barrier. In one more the two cells' lowest sites were unlike structures, 2.8 eV apart.", "In 11 random cases on flat metals, a wider cell changed barriers by a mean of 0.01 eV (3% of their mean size) and at most 0.07 eV, and adsorption energies by a mean of 0.04 eV (1% of their mean size) and at most 0.11 eV. In one more the two cells' lowest sites were unlike structures, 1.1 eV apart."], "meanings": "An adsorption energy is from the clean slab and the free atom, and is negative where the atom binds. A barrier for hopping is the highest saddle on the lowest route that was found from the adatom's lowest site to a copy of it, less that site's energy. A structure counts as rearranged, and not as a site, if an atom of the slab has left its place, or if the adatom lies over 2 Å below where it would touch the slab from above (by covalent radii).", "doubts": ["Some of these results are doubtful; see the notes after them."], "energies_eV": {"barrier for hopping, in the easiest direction": {"PBEsol": 0.111, "r²SCAN+rVV10": 0.095, "RPBE": 0.093}, "adsorption energy": {"PBEsol": -3.892, "r²SCAN+rVV10": -3.654, "RPBE": -3.016}}, "agreement_between_methods": ["The barrier for hopping spans 0.018 eV among these 3 methods, or 18% of their mean size.", "The adsorption energy spans 0.876 eV among these 3 methods, or 25% of their mean size.", "They agree on the sign of each energy that more than one of them gives."], "rates_per_second": {"about": "At 25, 100, 250 and 400 °C, for crossing one copy of that saddle from the site that its barrier counts from, by transition-state theory with no tunnelling or recrossing. Every method takes PBEsol's prefactors, which treat the adatom alone, on a held slab, as a quantum harmonic oscillator. The prefactors haven't been checked against measurements, and an error of 0.1 eV in a barrier changes a rate 49-fold at 25 °C and 5.6-fold at 400 °C.", "hopping, in the easiest direction": {"prefactor": "2.0e12, 2.0e12, 2.0e12, 2.0e12 (from vibrations of 2.8, 2.8 and 6.3 THz at the site, and 3.6 and 6.5 THz across the saddle)", "note": "The barrier is under 3 kT from 100 °C in r²SCAN+rVV10 and RPBE, and from 250 °C in PBEsol. The motion is then no longer by separate hops, and the rate is only a scale.", "PBEsol": "2.7e10, 6.5e10, 1.7e11, 3.0e11", "r²SCAN+rVV10": "5.0e10, 1.1e11, 2.5e11, 4.0e11", "RPBE": "5.5e10, 1.1e11, 2.6e11, 4.1e11", "fastest_over_slowest": "2, 1.8, 1.5, 1.4"}}, "routes_in_PBEsol": {"barrier for hopping, in the easiest direction": "Routes of this height span the whole plane. On the corrected potential one of them has 2 moves, of 1.5 and 1.5 Å, and advances by (-1.3, -2.2) Å."}, "sites_and_saddles_in_PBEsol": {"lowest site": {"place": "an hcp hollow (above an atom of the second layer)", "nearest_neighbours_A": "3 Rh at 2.45", "height_over_the_clean_slab's_outermost_atom_A": 1.94, "most_displaced_atom_of_the_slab": "Rh, by 0.05 Å", "adatom's_Bader_charge_e": 0.66, "adatom's_Hirshfeld_moment_muB": 4.18, "cell's_moment_muB": 3.63, "change_in_the_work_function_eV": -0.83, "atoms_around_the_adatom_A": "Mn 0.00 0.00 0.00; Rh -1.33 0.77 -1.91; Rh 1.33 0.77 -1.91; Rh 0.00 -1.53 -1.91; Rh 0.00 3.00 -1.93; Rh -2.60 -1.50 -1.93; Rh 2.60 -1.50 -1.93; Rh 0.00 0.00 -4.13"}, "saddle of the hop": {"energy_over_the_lowest_site_eV": 0.111, "place": "a bridge", "nearest_neighbours_A": "2 Rh at 2.38", "height_over_the_clean_slab's_outermost_atom_A": 1.96, "most_displaced_atom_of_the_slab": "Rh, by 0.07 Å", "adatom's_Bader_charge_e": 0.65, "adatom's_Hirshfeld_moment_muB": 4.23, "cell's_moment_muB": 3.56, "change_in_the_work_function_eV": -0.85, "adatom's_rough_share_of_the_motion_along_the_path": 0.97, "atoms_around_the_adatom_A": "Mn 0.00 0.00 0.00; Rh 1.34 -0.04 -1.96; Rh -1.35 -0.04 -1.96; Rh 0.00 2.20 -1.89; Rh 0.00 -2.28 -1.89; Rh 2.60 2.22 -1.95; Rh -2.60 2.22 -1.95; Rh 2.60 -2.29 -1.96; Rh -2.60 -2.29 -1.96"}, "other site 1": {"energy_over_the_lowest_site_eV": 0.026, "place": "an fcc hollow (above no atom of the second layer)", "nearest_neighbours_A": "3 Rh at 2.46", "height_over_the_clean_slab's_outermost_atom_A": 1.96, "most_displaced_atom_of_the_slab": "Rh, by 0.05 Å", "adatom's_Bader_charge_e": 0.66, "adatom's_Hirshfeld_moment_muB": 4.2, "cell's_moment_muB": 3.49, "change_in_the_work_function_eV": -0.85, "atoms_around_the_adatom_A": "Mn 0.00 0.00 0.00; Rh 1.32 -0.76 -1.92; Rh -1.32 -0.76 -1.92; Rh 0.00 1.53 -1.92; Rh 0.00 -3.00 -1.94; Rh 2.60 1.50 -1.94; Rh -2.60 1.50 -1.94"}}, "clean_surface": {"work_function_eV": {"PBEsol": 5.37, "r²SCAN+rVV10": 5.32, "RPBE": 5.04}, "top_layer's_d_band_centre_from_the_Fermi_level_eV": {"PBEsol": {"Rh": -2.06}}, "largest_Hirshfeld_moment_of_an_atom_muB": {"PBEsol": 0.0, "r²SCAN+rVV10": 0.25, "RPBE": 0.0}}, "free_atom": {"moment_muB": {"PBEsol": 5.0, "r²SCAN+rVV10": 5.0, "RPBE": 5.0}}, "notes_on_the_results": {"doubts": ["The clean slab is magnetic in r²SCAN+rVV10 (up to 0.25 μB on an atom), but not in PBEsol and RPBE. That magnetism may be an error of the functional, which its values then carry."]}, "run_times": ["r²SCAN+rVV10 relaxation of a bulk metal in the DFT code (1 atoms): 9 s on 8 vCPUs (AMD EPYC).", "r²SCAN+rVV10 relaxation of a clean slab (64 atoms): 1,235 s on 16 vCPUs (AMD EPYC).", "PBEsol relaxation of a bulk metal in the DFT code (1 atoms): 8 s on 8 vCPUs (AMD EPYC).", "PBEsol relaxation of a clean slab, 2 runs (64 atoms): 168 to 600 s each on 16 vCPUs (Intel Xeon).", "search for sites and paths on the learned potential PET-OMat-S v1.0.0 (65 atoms): 125 s on 8 vCPUs (AMD EPYC).", "PBEsol single points that steer the search in the DFT code, 3 runs (65 atoms): 12 to 14 s each on one H100.", "search for sites and paths on the learned potential PET-OMat-S v1.0.0, corrected to the DFT points so far, 2 runs (65 atoms): 91 to 159 s each on 8 vCPUs (AMD EPYC).", "PBEsol points that settle a minimum, and its search for lower states, in the DFT code, 2 runs (65 atoms): 30 to 40 s each on one H100.", "PBEsol points that settle a saddle, and its search for lower states, in the DFT code (65 atoms): 34 s on one H100.", "PBEsol single point of a clean slab, with the search for lower states, in the DFT code (64 atoms): 318 s on 16 vCPUs (AMD EPYC).", "PBEsol states of a free atom in the DFT code (1 atoms): 10 s on 8 vCPUs (AMD EPYC).", "PBEsol single points for the adatom's vibrations in the DFT code, 2 runs (65 atoms): 27 to 28 s each on one H100.", "r²SCAN+rVV10 single point of a clean slab, with the search for lower states, in the DFT code (64 atoms): 27 s on one H100.", "r²SCAN+rVV10 states of a free atom in the DFT code (1 atoms): 39 s on 8 vCPUs (AMD EPYC).", "r²SCAN+rVV10 points that settle a minimum, and its search for lower states, in the DFT code, 2 runs (65 atoms): 47 to 50 s each on one H100.", "r²SCAN+rVV10 points that settle a saddle, and its search for lower states, in the DFT code (65 atoms): 63 s on one H100.", "RPBE relaxation of a bulk metal in the DFT code (1 atoms): 8 s on 8 vCPUs (AMD EPYC).", "RPBE relaxation of a clean slab, 2 runs (64 atoms): 70 to 372 s each on 16 vCPUs (AMD EPYC, Intel Xeon).", "RPBE single point of a clean slab, with the search for lower states, in the DFT code (64 atoms): 419 s on 16 vCPUs (Intel Xeon).", "RPBE states of a free atom in the DFT code (1 atoms): 13 s on 8 vCPUs (AMD EPYC).", "RPBE points that settle a minimum, and its search for lower states, in the DFT code, 2 runs (65 atoms): 24 to 30 s each on one H100.", "RPBE points that settle a saddle, and its search for lower states, in the DFT code (65 atoms): 38 s on one H100."]}